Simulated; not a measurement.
{"formula": "C12H12NaO12Y", "space_group": "C222_1", "property": "band gap under pressure", "method": {"name": "r²SCAN+rVV10, from cells of slightly less and more volume with the shape and atoms relaxed, at 0 K", "program": "dft", "known_error": "In our tests of r²SCAN on nine mostly stiff crystals without moments, the gap's dE/d ln V was on average 1.0 eV from the measured one and its dE/dP 7 meV per GPa, though a soft crystal's error per GPa can be many times that."}, "notes": ["Its molecules, chains or layers are only weakly bound to one another, so the modulus, and any slope per GPa, is rough.", "The remaining notes are on the crystal's structure and ground state.", "The gap in r²SCAN+rVV10 is typically 20 to 30% too narrow, by our tests."], "caution": "Some of these results are doubtful; see the notes after them.", "structure": {"cell": {"a": 6.786, "b": 30.297, "c": 7.394}, "sites": [["Na", "4b", 0, 0.1416, 0.25], ["Y", "4b", 0, 0.6955, 0.25], ["H", "8c", 0.12, 0.1038, 0.5959], ["H", "8c", 0.1082, 0.0985, 0.912], ["H", "8c", 0.1107, 0.3496, 0.3831], ["H", "8c", 0.1846, 0.0515, 0.2426], ["H", "8c", 0.1847, 0.0306, 0.7616], ["H", "8c", 0.2229, 0.2913, 0.2285], ["C", "4b", 0, 0.4152, 0.25], ["C", "4b", 0, 0.4644, 0.25], ["C", "4b", 0, 0.5561, 0.25], ["C", "4b", 0, 0.605, 0.25], ["C", "8c", 0.0917, 0.2865, 0.3121], ["C", "8c", 0.1084, 0.2431, 0.4128], ["C", "8c", 0.178, 0.4875, 0.2563], ["C", "8c", 0.1784, 0.4668, 0.7454], ["O", "8c", 0.0097, 0.1007, 0.5139], ["O", "8c", 0.043, 0.2419, 0.5707], ["O", "8c", 0.0775, 0.3207, 0.443], ["O", "8c", 0.1595, 0.3949, 0.2837], ["O", "8c", 0.1617, 0.3739, 0.7539], ["O", "8c", 0.1831, 0.2104, 0.3316]], "relaxed_in": "r²SCAN+rVV10", "starting_structure": "a measured one from the Crystallography Open Database"}, "values": {"gap_slope_with_pressure_meV_per_GPa": -106, "gap_slope_with_log_volume_eV": 3.84, "least_direct_gap_slope_with_log_volume_eV": 3.84, "hydrostatic_bulk_modulus_GPa": 36.4}, "ground_state": {"method": "r²SCAN+rVV10", "program": "dft", "energy_above_hull_meV_per_atom": 133, "band_gap_eV": 3.04, "magnetic_order": "none"}, "notes_on_the_results": {"notes": ["With 2% less and more volume (steps of 0.02 in ln V), and the shape and atoms relaxed, the pressure changes by +0.77 and −0.69 GPa, which is a bulk modulus of 36.4 GPa. Each 1% of volume changes a by 0.42%, b by 0.11% and c by 0.46%.", "The r²SCAN+rVV10 gap changes by −79 meV when squeezed and by +74 meV when stretched, so dE/d ln V is 3.84 eV and dE/dP is −105.5 meV per GPa.", "The gap stays direct, so the least direct gap has nearly the same slope.", "Its elastic constants didn't settle whether the structure is mechanically stable, and these results are for it with its symmetry kept."]}, "run_times": {"this_property": ["r²SCAN+rVV10 relaxation in a fixed cell, 6 runs (76 atoms, 60 k-points): from 23 s (1 step) to 4.5 min (9 steps) on 16 vCPUs, summing to 11 min.", "r²SCAN+rVV10 single point with band energies, 3 runs (76 atoms, bands at 24 k-points): from 15 s (15 k-points) to 21 s (20 k-points) on 16 vCPUs (AMD EPYC), summing to 51 s.", "Together these used 3.2 vCPU-hours."]}}